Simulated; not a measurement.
{"formula": "La4ZnIn", "space_group": "C2/m", "property": "relaxed structure and formation energy", "method": {"name": "r²SCAN", "program": "dft", "known_error": "On alloys and other crystals with few anions or none in our tests, it missed measured formation enthalpies by 0.05 eV per atom and volumes by 1.5% on average. Its competing phases and elements may have used any of our builds. Put on one zero, their energies agreed within 0.13 meV per atom in nine of ten, but about one magnetic run in fifty ended in another state."}, "notes": ["The hull is built from a list of measured and predicted phases of these elements, in the same method. Most of those were relaxed by a learned potential and then loosely by DFT, which in a few left the potential's cell as it was.", "The states at the Fermi level are averaged over about 0.1 eV.", "A label such as La1 counts that element's sites, in the structure's order.", "The formation energy is relative to double hcp La, hcp Zn and tetragonal In.", "Our list of phases has no other structure of this formula, so none was compared.", "r²SCAN can give a metal moments that are too large, or that the real one lacks, and can choose the wrong order."], "caution": "Some of these results are doubtful; see the notes after them.", "structure": {"cell": {"a": 12.791, "b": 3.958, "c": 7.996, "beta": 108.13}, "sites": [["La", "4i", 0.3515, 0, 0.6883], ["La", "4i", 0.3579, 0, 0.1652], ["Zn", "2a", 0, 0, 0], ["In", "2c", 0, 0, 0.5]], "relaxed_in": "r²SCAN", "before_relaxation": {"source": "a calculated one from the Alexandria database", "space_group": "C2/m", "cell": {"a": 11.9, "b": 3.713, "c": 8.971, "beta": 112.19}, "sites": [["La", "4i", 0.3482, 0, 0.6885], ["La", "4i", 0.3591, 0, 0.1648], ["Zn", "2a", 0, 0, 0], ["In", "2c", 0, 0, 0.5]]}}, "values": {"formation_energy_eV_per_atom": -0.336, "energy_above_hull_meV_per_atom": 35, "cohesive_energy_eV_per_atom": 3.6, "band_gap_eV": 0.0, "states_at_fermi_level_per_eV_per_atom": 0.77, "unenhanced_sommerfeld_coefficient_mJ_per_K2_per_mol_of_atoms": 1.81, "density_g_per_cm3": 6.35, "volume_Å3_per_atom": 32.06, "magnetic_order": "ferromagnetic", "kind_of_order_is_decided_in_this_method": false, "net_moment_μB_per_formula_unit": 2.44, "dimensions_of_bonding": 3, "is_polar": false, "nearest_neighbours_Å": {"La–Zn": 3.23, "La–In": 3.37}, "neighbours": {"La1": "2 Zn at 3.29 Å, 2 In at 3.40 Å and 8 La at 3.53 to 3.96 Å", "La2": "2 Zn at 3.23 Å, 2 In at 3.37 Å and 8 La at 3.53 to 3.96 Å", "Zn": "8 La (4 at 3.23 and 4 at 3.29 Å) [cube]", "In": "8 La (4 at 3.37 and 4 at 3.40 Å) [cube]"}, "shortest_distances_of_other_pairs_Å": {"Zn–Zn": 3.96, "In–In": 3.96, "Zn–In": 4.0}, "lowest_mixture_of_other_formulas": [{"formula": "La3In", "space_group": "P6_3/mmc", "share_of_atoms": 0.667, "formation_energy_eV_per_atom": -0.392, "structure_is_by_analogy": true}, {"formula": "LaZn", "space_group": "Pm-3m", "share_of_atoms": 0.333, "formation_energy_eV_per_atom": -0.329, "structure_is_from": "the Materials Project"}], "energy_above_that_mixture_meV_per_atom": 35}, "notes_on_the_results": {"notes": ["DFT reaches this structure both by itself and after a learned potential has taken the relaxation's first steps. No distortion of lower symmetry was looked for, except any that an order of spins or orbitals brings, so the crystal may be unstable against one.", "The crystal's relaxation moved far from the starting structure.", "The La₃In in the mixture lies 6 meV per atom below a measured form, which is in space group Pm-3m (COD 1538828).", "The magnetic order is undecided, since a rougher run with opposed spins, which are slight within the atomic spheres, ended near or below parallel spins and wasn't followed up."]}, "run_times": {"relaxation_and_ground_state": ["The learned potential PET-MAD, first guess at the structure, which DFT may not use (6 atoms): 12 s on 4 vCPUs (AMD EPYC).", "r²SCAN single point, 14 runs (6 atoms): from 11 s (162 k-points, spin-polarised, light settings) to 37 s (225 k-points, spin-polarised, light settings) on 4 vCPUs, summing to 5.7 min.", "r²SCAN single point, 24 runs (spin-polarised): from 13 s (12 atoms, 100 k-points, light settings) to 57 s (12 atoms, 324 k-points) on 16 vCPUs, summing to 8.5 min.", "r²SCAN relaxation, 4 runs (6 atoms, spin-polarised): from 9 s (100 k-points, 2 steps) to 25 s (240 k-points, 8 steps) on 16 vCPUs (AMD EPYC), summing to 67 s.", "r²SCAN single point with band energies (6 atoms, 648 k-points, bands at 314 k-points, spin-polarised): 33 s on 16 vCPUs (Intel Xeon).", "Together these used 3.1 vCPU-hours."]}}